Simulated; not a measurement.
{"formula": "Sc3CrB7", "space_group": "Cmcm", "property": "relaxed structure and formation energy", "method": {"name": "r²SCAN", "program": "dft", "known_error": "On magnetic metals in our tests, it missed measured formation enthalpies by 0.08 eV per atom and volumes by 2% on average. Its competing phases and elements may have used one too. Put on one zero, their energies agreed within 0.13 meV per atom in nine of ten, but about one magnetic run in fifty ended in another state."}, "notes": ["A learned potential took the relaxation's first steps, and DFT finished it. No distortion of lower symmetry was looked for, except any that an order of spins or orbitals brings, so the crystal may be unstable against one.", "The hull is built from a list of measured and predicted phases of these elements, in the same method. Most of those were relaxed by a learned potential and then loosely by DFT, which in a few left the potential's cell as it was.", "In our tests the cohesive energies of 22 transition metals missed by 0.4 eV per atom on average, and a compound carries its elements' errors in proportion.", "The states at the Fermi level are averaged over about 0.1 eV.", "A label such as Sc1 counts that element's sites, in the structure's order.", "Our list of phases has no other structure of this formula, so none was compared.", "r²SCAN puts the magnetic metals Cr, Fe and Co too low in energy beside many of their compounds, so one that has been made can seem unstable, most of all where that element is among its competing phases. In our tests, the formation energies of CoSb, Co₂P, Zr₂Co, HfCo₂, FeGe, FeSi and Cr₃Si lay about 0.1 to 0.2 eV per atom above measured ones, but those of Pt's alloys with Cr or Fe (CrPt₃, FePt, FePt₃ and Fe₃Pt) lay about as far below.", "r²SCAN can give a metal moments that are too large, or that the real one lacks, and can choose the wrong order."], "structure": {"cell": {"a": 3.275, "b": 14.91, "c": 8.987}, "sites": [["Sc", "4c", 0, 0.2438, 0.25], ["Sc", "8f", 0, 0.1063, 0.5566], ["Cr", "4c", 0, 0.0509, 0.25], ["B", "4c", 0, 0.4479, 0.25], ["B", "8f", 0, 0.2721, 0.5331], ["B", "8f", 0, 0.368, 0.6501], ["B", "8f", 0, 0.4825, 0.5939]], "relaxed_in": "r²SCAN", "before_relaxation": {"source": "a calculated one from the Alexandria database", "space_group": "Cmcm", "cell": {"a": 3.262, "b": 14.932, "c": 9.003}, "sites": [["Sc", "4c", 0, 0.2434, 0.25], ["Sc", "8f", 0, 0.1061, 0.5564], ["Cr", "4c", 0, 0.0509, 0.25], ["B", "4c", 0, 0.4479, 0.25], ["B", "8f", 0, 0.272, 0.5322], ["B", "8f", 0, 0.3675, 0.65], ["B", "8f", 0, 0.4824, 0.5938]]}}, "values": {"formation_energy_eV_per_atom": -0.812, "energy_above_hull_meV_per_atom": 4, "cohesive_energy_eV_per_atom": 6.17, "band_gap_eV": 0.0, "states_at_fermi_level_per_eV_per_atom": 0.19, "unenhanced_sommerfeld_coefficient_mJ_per_K2_per_mol_of_atoms": 0.44, "density_g_per_cm3": 3.97, "volume_Å3_per_atom": 9.97, "magnetic_order": "antiferromagnetic", "kind_of_order_is_decided_in_this_method": true, "net_moment_μB_per_formula_unit": 0.0, "dimensions_of_bonding": 3, "is_polar": false, "nearest_neighbours_Å": {"B–B": 1.75, "Cr–B": 2.21, "Sc–B": 2.48}, "neighbours": {"Sc1": "11 B (10 at 2.50 to 2.58 and 1 at 3.04 Å), 1 Cr at 2.88 Å and 8 Sc (4 at 3.27, 2 at 3.28 and 2 at 3.43 Å)", "Sc2": "11 B at 2.48 to 2.57 Å, 2 Cr at 2.88 and 2.92 Å and 7 Sc at 3.27 to 3.48 Å", "Cr": "10 B (4 at 2.21, 4 at 2.23 and 2 at 2.25 Å) and 5 Sc (3 at 2.88 and 2 at 2.92 Å)", "B1": "2 B at 1.75 Å (107° apart), 2 Cr at 2.25 Å and 5 Sc (4 at 2.52 and 1 at 3.04 Å)", "B2": "3 B (1 at 1.77 and 2 at 1.86 Å) and 6 Sc at 2.48 to 2.58 Å", "B3 and B4": "3 B at 1.75 to 1.80 Å, 2 Cr at 2.21 to 2.23 Å and 4 Sc at 2.49 to 2.51 Å"}, "shortest_distances_of_other_pairs_Å": {"Cr–Cr": 3.28}, "lowest_mixture_of_other_formulas": [{"formula": "ScB2", "space_group": "P6/mmm", "share_of_atoms": 0.682, "formation_energy_eV_per_atom": -0.903, "structure_is_from": "the Materials Project"}, {"formula": "ScCrB4", "space_group": "Pbam", "share_of_atoms": 0.273, "formation_energy_eV_per_atom": -0.737, "structure_is_by_analogy": true}, {"formula": "Cr", "share_of_atoms": 0.045}], "energy_above_that_mixture_meV_per_atom": 4}, "notes_on_the_results": {"notes": ["The formation energy is relative to hcp Sc (ferromagnetic in r²SCAN, unlike the real metal; the moments lower it by about 40 meV per atom), antiferromagnetic bcc Cr and α-rhombohedral B.", "The relaxed crystal is itself among the listed phases, one from Alexandria."]}, "run_times": {"relaxation_and_ground_state": ["The learned potential PET-OMat, first guess at the structure, which DFT may not use (22 atoms): 15 s on 4 vCPUs (AMD EPYC).", "r²SCAN single point (22 atoms, 40 k-points, spin-polarised): 20 s on 4 vCPUs (AMD EPYC).", "r²SCAN single point, 22 runs: from 7 s (22 atoms, 240 k-points, light settings) to 3.9 min (88 atoms, 192 k-points, spin-polarised) on 16 vCPUs (AMD EPYC), summing to 19 min.", "r²SCAN relaxation, 5 runs (spin-polarised): from 28 s (22 atoms, 240 k-points, 6 steps) to 1.9 min (88 atoms, 60 k-points, 5 steps) on 16 vCPUs (AMD EPYC), summing to 5.1 min.", "r²SCAN single point with band energies (44 atoms, 384 k-points, bands at 126 k-points, spin-polarised): 2.3 min on 16 vCPUs (AMD EPYC).", "Together these used 7.0 vCPU-hours."]}}